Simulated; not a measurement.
{"formula": "BaAlSiH", "space_group": "P3m1", "property": "dielectric response", "method": {"name": "r²SCAN perturbation theory, at 0 K", "program": "dft", "known_error": "In our tests against measurements, in r²SCAN, electronic permittivities of main-group and closed-shell compounds were typically 4% too high (65 crystals), and static ones under 20 were 4% off (85, mostly measured at room temperature)."}, "notes": ["In our tests on crystals that have gaps under 1.5 eV and no Pb or Bi, the electronic permittivity was up to 40% off.", "The indices and the reflectance, at normal incidence, hold well below the gap and above the vibrations, and the polarisability is by Clausius and Mossotti's relation. A single permittivity is a mean over directions, and the single index and the reflectance follow from the mean electronic permittivity. The principal indices are listed lowest first, and the birefringence is their spread.", "Tensors have x along a and y in the plane of a and b, and a Born tensor is that of the atom at its site's listed position, with a row for each direction of the field.", "The listed frequencies are harmonic, at Γ and transverse, with each degenerate set given once. Stability away from Γ wasn't calculated.", "The static permittivity is for a cell that keeps its shape, so it leaves out any part from a piezoelectric strain."], "caution": "Some of these results are doubtful; see the notes after them.", "values": {"static_permittivity": 17.6, "electronic_permittivity": 12.0, "ionic_permittivity": 5.57, "refractive_index": 3.47, "principal_refractive_indices": [3.225, 3.583, 3.583], "birefringence": 0.358, "reflectance_below_the_gap": 0.305, "electronic_polarisability_Å3_per_formula_unit": 15.9, "static_permittivity_tensor": [[17.4, 0, 0], [0, 17.4, 0], [0, 0, 17.9]], "electronic_permittivity_tensor": [[12.8, 0, 0], [0, 12.8, 0], [0, 0, 10.4]], "born_charges_e": [{"site": "Ba", "mean": 2.22, "tensor": [[2.0, 0, 0], [0, 2.0, 0], [0, 0, 2.65]]}, {"site": "Al", "mean": 1.94, "tensor": [[2.3, 0, 0], [0, 2.3, 0], [0, 0, 1.21]]}, {"site": "Si", "mean": -2.7, "tensor": [[-2.93, 0, 0], [0, -2.93, 0], [0, 0, -2.24]]}, {"site": "H", "mean": -1.45, "tensor": [[-1.37, 0, 0], [0, -1.37, 0], [0, 0, -1.63]]}], "infrared_active_frequencies_cm-1": [140, 150, 247, 389, 870, 1309], "permittivity_that_each_adds": [0.76, 2.1, 0.1, 1.38, 0.92, 0.3], "other_optical_frequencies_cm-1": [], "highest_polar_longitudinal_frequency_cm-1": 1364}, "structure": {"cell": {"a": 4.318, "c": 5.257}, "sites": [["Ba", "1a", 0, 0, 0], ["Al", "1b", "1/3", "2/3", 0.4622], ["Si", "1c", "2/3", "1/3", 0.5419], ["H", "1b", "1/3", "2/3", 0.1338]], "relaxed_in": "r²SCAN", "starting_structure": "a calculated one from the Materials Project"}, "ground_state": {"method": "r²SCAN", "program": "dft", "energy_above_hull_meV_per_atom": 0, "magnetic_order": "none"}, "notes_on_the_results": {"notes": ["The k-mesh may be coarse for the vibrations. It wasn't refined further, since a small error in their forces would change the static permittivity by under 4%.", "The least direct gap is only 1.39 eV in r²SCAN, whose gaps are usually too narrow, so the electronic permittivity and the figures that grow with it may be too large. In our tests r²SCAN's ε∞ was 7% above measurement in GaAs, but 29% in Cu₂O, whose band edge has d states.", "Of the 5.57 that the ions add to the mean permittivity, 2.10 comes from the vibration at 150 cm⁻¹ (kinetic energy 61% Si, 26% Ba and 12% Al), 1.38 from that at 389 cm⁻¹ (52% Al and 48% Si) and 0.92 from that at 870 cm⁻¹ (99% H). The lowest vibration that adds 0.1 or more is at 140 cm⁻¹ (37% Si, 34% Al and 29% Ba), and adds 0.76. The polar vibrations' mean frequency, weighted by what each adds and taken over inverse squares, is 196 cm⁻¹.", "The lowest optical vibration's kinetic energy is 37% Si, 34% Al and 29% Ba, and the highest one's 97% H.", "The remaining notes are on the crystal's structure and ground state.", "At its size, the gap in r²SCAN is typically 20 to 40% too narrow, by our tests, and can be under half the real one."]}, "run_times": {"this_property": ["r²SCAN DFPT Γ-point phonons, permittivity and Born charges with their ground state (4 atoms, 288 k-points, 972-point k-mesh for the density and further k-points of its own for the field's response): 15 s on 16 vCPUs (AMD EPYC)."]}}